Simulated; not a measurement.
{"formula": "MnTeO4", "space_group": "P2/c", "property": "altermagnetism and spin splitting", "method": {"name": "r²SCAN+U (U = 1.7 eV on Mn)", "program": "dft", "known_error": "Its classing of a given order agreed with a second analysis for all 137 antiferromagnets in our tests, so it is as sure as the calculated order and structure."}, "notes": ["The values leave out spin–orbit coupling.", "The remaining notes are on the crystal's structure and ground state.", "In our tests on oxides of divalent Mn or Ni, the gap in r²SCAN with a U was mostly too narrow, by up to 1.8 eV.", "r²SCAN+U can choose the wrong magnetic order, or give one to a crystal that really has none."], "values": {"is_altermagnet": false, "largest_spin_moment_within_a_sphere_μB": 4.17}, "structure": {"cell": {"a": 4.849, "b": 5.718, "c": 5.123, "beta": 93.62}, "sites": [["Mn", "2e", 0, 0.1578, 0.25], ["Te", "2f", 0.5, 0.6615, 0.25], ["O", "4g", 0.2449, 0.1283, 0.602], ["O", "4g", 0.2881, 0.3974, 0.0619]], "relaxed_in": "r²SCAN+U (U = 1.7 eV on Mn)", "starting_structure": "a calculated one from the Open Quantum Materials Database"}, "ground_state": {"method": "r²SCAN+U", "program": "dft", "energy_above_hull_meV_per_atom": 24, "magnetic_order": "antiferromagnetic"}, "notes_on_the_results": {"notes": ["In the calculated order, spins are opposed in all of the Mn–Mn pairs at 3.13 Å. The real crystal's pattern can be another.", "It isn't an altermagnet, since an inversion takes one spin's atoms to the other's, which makes the two spins' bands the same at every k-point. None of the orders that were searched is one."]}}